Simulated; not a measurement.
{"formula": "SnGeS3", "space_group": "P2_1/c", "property": "the gap in a hybrid whose share of exact exchange follows the crystal's screening", "method": {"name": "a dielectric-dependent hybrid, starting from the crystal as relaxed in r²SCAN+rVV10", "program": "dft", "run_in": "DD-r²SCANH with spin–orbit coupling", "in_general": "DD-r²SCANH is r²SCAN with a share 1/ε∞ of exact exchange at every range. Elements beyond Ni bring spin–orbit coupling, except beside some lanthanides. Zero-point motion, narrowing wide gaps by up to 1 eV, is omitted. Allowing for both, over 39 solids (Riemelmoser et al., 2026, Nat. Commun. 17, 8323) its mean error was 0.1 eV for gaps under 4.5 eV and 0.4 above. HSE06 rivals it only below 2 eV. The DFT code gives the permittivity and the levels, and our own scripts find the band edges among them.", "caveats": ["This hybrid has no fitted number, but its authors chose r²SCAN as its base by agreement with measured band gaps, and this crystal may have been among those compared."]}, "structure": {"cell": {"a": 7.312, "b": 10.14, "c": 6.849, "beta": 105.2}, "sites": [["Sn", "4e", 0.1234, 0.0802, 0.2743], ["Ge", "4e", 0.3177, 0.7093, 0.4966], ["S", "4e", 0.0529, 0.6769, 0.9196], ["S", "4e", 0.2225, 0.5054, 0.415], ["S", "4e", 0.4907, 0.2159, 0.6873]], "relaxed_in": "r²SCAN+rVV10", "starting_structure": "a measured one from the Crystallography Open Database"}, "values": {"band_gap_by_DD-r²SCANH_in_eV": 2.4, "excess_of_the_least_direct_gap_over_the_band_gap_by_DD-r²SCANH_in_eV": 0.17, "electronic_permittivity_by_r²SCAN": 7.18}, "notes_on_the_results": {"notes": ["The DFT code calculated the crystal as relaxed in r²SCAN+rVV10, with no atom moved, in the dielectric-dependent hybrid DD-r²SCANH, which here is r²SCAN with 13.9% exact exchange at every range.", "That share is the inverse of the electronic permittivity, which by perturbation theory in r²SCAN is 7.18, the mean of the principal values 6.41, 7.51 and 7.61.", "Band gap in DD-r²SCANH, with spin–orbit coupling: 2.40 eV, indirect, from the zone-boundary point k = (0.5, 0, 0) to Γ. The least direct gap is 2.57 eV, at a point near k = (0.28, 0, 0.03). Without the coupling the band gap is the same. The change that the coupling makes was found on a coarser k-mesh. Here k is in the reciprocal axes of the conventional cell."]}, "run_times": {"this_calculation": ["r²SCAN DFPT permittivity and Born charges with their ground state (20 atoms, 32 k-points, further k-points of its own for the field's response): 51 s on 16 vCPUs (AMD EPYC).", "r²SCAN-based global hybrid single point with band energies (20 atoms, 24 k-points, bands at 4 k-points): 3.8 min on 32 vCPUs (Intel Xeon).", "r²SCAN-based global hybrid single point with band energies (20 atoms, 8 k-points, bands at 3 k-points): 58 s on 16 vCPUs (AMD EPYC).", "r²SCAN+SOC single point with band energies (20 atoms, 12 k-points, with a search for the band edges over many further k-points): 22 s on 16 vCPUs (AMD EPYC).", "r²SCAN-based global hybrid+SOC single point with band energies (20 atoms, 8 k-points, bands at 1 k-point): 7.7 min on 32 vCPUs (Intel Xeon).", "Together these used 6.7 vCPU-hours."]}}